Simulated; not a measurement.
{"material": "P4/mmm SrNb₄O₆(001) on Pm-3m Ti₃InN(100)", "family": "joints between two conductors", "design": {"substrate": "Ti3InN", "film": "SrNb4O6", "fit": 1}, "method": "One abrupt interface between two stoichiometric slabs in vacuum, at 0 K, with the film strained to the substrate. Indices are on the axes of each space group's standard setting. Each crystal was relaxed beforehand in r²SCAN+rVV10 in VASP. The learned potential PET-MAD ranked its faces and endings, and with D3 chose the arrangement, and but for magnetic metals and some other magnets set the film's thinning and inner displacements and each slab's far face, which DFT holds as they are. r²SCAN+rVV10 in our DFT code (PAW, 480 eV, dipole correction) relaxed up to 6 Å on each side of the interface, and the same atoms of each slab alone, for up to three pairs of endings. The values are those of the pair with the highest work of separation less the cost of its two cuts, which is the potential's less what the bare slabs gain in DFT.", "check_against_measurements": {"summary": "The works were compared with published values for 30 pairs. The 6 pairs of solid elements, whose values rest on estimated surface energies, were 0.27 J/m² off (root mean square), but the 24 of a metal on a carbide, nitride or boride, mostly measured as liquid drops and then raised by 28% (the median by which the solid metals' calculated surface energies exceed their liquids' measured surface tensions), were 1.3 J/m² too high on average, and their differences hardly beat predicting none (1.15 against 1.26 J/m²). The work functions of 41 faces, nearly all of elements, were 0.31 eV off, and 0.11 eV too low on average. Works between other compounds, and the distance, are unchecked. About a fifth of the library was added after this comparison: most of its magnets, ordered alloys and semimetals, every crystal of over 24 atoms, and those with Pr, Nd or a noble gas.", "properties": {"work of separation": {"bar": "missed, with an error in a change of 1.18 J/m², against a bar of 0.45 and 1.44 for predicting no change", "least_change_taken_as_resolved": "1.45 J/m²"}, "contact potential": {"bar": "missed, with an error in a change of 0.41 eV, against a bar of 0.30 and 0.82 for predicting no change", "least_change_taken_as_resolved": "0.45 eV"}}}, "warnings": ["Nothing tests how far the two crystals would react in time, or whether this interface could be grown. Other faces, endings or oxygen contents can give very different values."], "substrate": {"formula": "Ti3InN", "space_group": "Pm-3m", "lattice_lengths_A": [4.179, 4.179, 4.179], "face": "(100)", "cells_in_the_ending": 1, "outer_planes_before_relaxing": "Ti₂N, TiIn at 2.1 Å", "on_the_relaxed_bare_face": "each element's outermost atom lies at a depth of 0.0 Å for N, 0.3 Å for Ti and 2.2 Å for In", "bare_work_function_eV": 3.67}, "film": {"formula": "SrNb4O6", "space_group": "P4/mmm", "lattice_lengths_A": [4.162, 4.162, 16.19], "face": "(001)", "cells_in_the_ending": 1, "outer_planes_before_relaxing": "NbO₂, Nb₂O at 2.2 Å", "on_the_relaxed_bare_face": "each element's outermost atom lies at a depth of 0.0 Å for O, 0.1 Å for Nb and 10.1 Å for Sr", "note": "The lattice lengths are the unstrained crystal's, and the bare levels the strained film's.", "bare_work_function_eV": 3.07}, "fit": "1 cell of SrNb₄O₆(001) on 1 of Ti₃InN(100), with [010] along [010], in 17.5 Å² and 37 atoms; the film is strained by +0.4% and +0.4% in the plane and −0.1% along its normal", "values": {"work_of_separation_J_per_m2": 3.37, "shortest_distance_across_A": 2.0, "contact_potential_eV": -0.6}, "standard_errors": {}, "definitions": {"work_of_separation_J_per_m2": "The energy to part the interface into two relaxed slabs, with the film still strained.", "shortest_distance_across_A": "The shortest distance between an atom of the substrate and one of the film.", "contact_potential_eV": "The film's work function less the substrate's, on the bare faces that join."}, "search": ["the learned potential PET-MAD, with D3's dispersion, relaxed 32 placings of 4 pairs of endings, and has a work of separation of 3.72 J/m² for this one", "Ti₃InN ends, before relaxing and in one cell of its face, in Ti₂N, TiIn at 2.1 Å", "SrNb₄O₆ ends, before relaxing and in one cell of its face, in NbO₂, Nb₂O at 2.2 Å"], "other_endings": [], "bonding": "shortest distance across 2.00 Å (O–Ti, the film's atom first); contacts within 1.17 times their covalent radii and 0.7 Å of both atoms' shortest: O–Ti 11.5 per nm² at 2.00 Å", "structure": {"cell_A": [[4.179, 0.0, 0.0], [0.0, 4.179, 0.0], [0.0, 0.0, 40.32]], "symbols": "Ti In Ti Ti N Ti In Ti Ti N Ti In Ti Ti N Sr O Nb O O O Sr O O Nb Nb Nb O Nb O O O Nb Nb Nb O O", "substrate_atoms": 15, "positions_from_the_learned_potential_A": [[2.09, 2.09, 6.86], [4.18, 4.18, 6.67], [4.17, 2.09, 8.79], [2.09, 0.0, 8.79], [2.09, 2.09, 8.91], [2.09, 2.09, 10.95], [0.0, 0.0, 10.94], [4.18, 2.09, 13.01], [2.09, 0.0, 13.01], [2.09, 2.09, 13.02], [2.09, 2.09, 15.08], [0.0, 0.01, 15.12], [0.0, 2.09, 17.37], [2.09, 0.01, 17.37], [2.09, 2.1, 17.09], [2.32, 2.12, 33.31], [4.03, 0.0, 33.65], [0.09, 0.02, 31.72], [0.12, 2.1, 31.73], [2.13, 0.02, 31.71], [4.16, 0.01, 29.78], [2.12, 2.09, 29.55], [4.18, 2.09, 27.84], [2.09, 0.01, 27.84], [0.0, 0.01, 27.66], [0.0, 2.09, 25.72], [2.09, 0.01, 25.72], [2.09, 2.1, 25.63], [0.0, 0.01, 23.51], [4.17, 2.1, 23.59], [2.09, 0.01, 23.59], [2.09, 2.1, 21.5], [0.0, 2.09, 21.47], [2.09, 0.01, 21.47], [4.18, 0.01, 19.41], [4.17, 2.1, 19.36], [2.09, 0.01, 19.36]], "relaxed_positions_A": [[2.09, 2.09, 6.86], [4.18, 4.18, 6.67], [4.17, 2.09, 8.79], [2.09, 0.0, 8.79], [2.09, 2.09, 8.91], [2.09, 2.09, 10.95], [0.0, 0.0, 10.94], [4.18, 2.09, 13.04], [2.09, 0.0, 13.04], [2.09, 2.09, 13.02], [2.09, 2.09, 15.09], [0.0, 0.0, 15.18], [0.0, 2.09, 17.42], [2.09, 0.0, 17.42], [2.09, 2.09, 17.12], [2.32, 2.11, 33.36], [4.02, -0.0, 33.69], [0.09, 0.02, 31.76], [0.12, 2.1, 31.77], [2.13, 0.02, 31.75], [4.16, 0.01, 29.82], [2.11, 2.08, 29.59], [4.17, 2.09, 27.89], [2.09, 0.0, 27.89], [-0.0, 0.0, 27.71], [0.0, 2.09, 25.76], [2.09, 0.0, 25.76], [2.09, 2.09, 25.67], [-0.0, 0.0, 23.57], [4.18, 2.09, 23.63], [2.09, 0.0, 23.63], [2.09, 2.09, 21.49], [0.0, 2.1, 21.51], [2.09, 0.0, 21.51], [4.18, 0.0, 19.39], [4.18, 2.09, 19.42], [2.09, 0.0, 19.42]], "largest_force_eV_per_A": 0.052}, "run_times": ["structure search with the learned potential PET-MAD and D3 (37 atoms): 138 s on 16 vCPUs (AMD EPYC).", "r²SCAN+rVV10 relaxation of a slab in our DFT code, 2 runs (22 to 37 atoms): 69 to 255 s each on 16 vCPUs (AMD EPYC).", "r²SCAN+rVV10 single point of a slab in our DFT code, 2 runs (22 to 37 atoms): 53 to 101 s each on 16 vCPUs (AMD EPYC).", "r²SCAN+rVV10 relaxation of a slab in our DFT code (15 atoms): 31 s on 16 vCPUs (AMD EPYC).", "r²SCAN+rVV10 single point of a slab in our DFT code (15 atoms): 12 s on 16 vCPUs (AMD EPYC)."]}